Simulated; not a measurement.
{"material": "amorphous SiO₂/largely crystalline HfO₂ with an oxide layer of 75% Ta and 25% Sc", "family": "dipole layers between amorphous silica and largely crystalline hafnia", "design": {"dopant": "Sc", "codopant": "Ta", "share": 75}, "added_cations_1e14_per_cm2": {"Sc": 1.81, "Ta": 5.44}, "method": "Learned potentials made this structure. NEP89 quenched the two films, and PET-MAD relaxed them, and then, with every mass set to 25 u, melted the middle of the stack at 5000 K, held it at 3200 K for 4.5 ps, cooled it to 1400 K in 9 ps and then to 100 K, and relaxed it. r²SCAN at 500 eV (PAW, Γ point, dipole correction) then relaxed it for up to 12 steps, towards 0.12 eV/Å. Atoms tagged 0 stayed where the potentials put them, and those tagged 2 moved as one body. The undoped stacks' and crystalline oxides' values were calculated beforehand in the DFT code, with the same PAW files. A threshold shift is the vacuum step of a blank, which is the same stack with a layer of HfO₂, less this stack's.", "check_against_measurements": "This method missed its check: for six elements, differences between mean shifts were 0.32 V off, where 0.25 was allowed and predicting no change gives 0.44. That supports a large change's direction, and not its size. The other quantities are unchecked. Measured with Sc alone, in other stacks: −0.05 V for a whole film of its oxide, with fixed charge taken out (Adachi et al., ECS Transactions 11(4), 157, 2007).", "limits": "There is no silicon channel, gate metal or fixed charge, and the layer was put at the interface by hand. The potentials have no explicit long-range electrostatics. PET-MAD's energies favour large dipoles more than r²SCAN's do, so it probably exaggerates differences between layers. The slab's free faces can set its gap. The melt's height is fixed by an assumed volume for each oxide, which the added thickness mostly repeats.", "note": "This is one small glass. Its step scatters from glass to glass by 0.6 to 1.2 V, depending on the layer, so only the mean of many is a prediction. A state's shares are as the DFT code divides it among the atoms, and another division would give other shares.", "zero_of_the_shifts": "The blank only adds HfO₂ to HfO₂, which should shift nothing, yet its vacuum step lies 0.26 ± 0.05 V from that of the stack with no layer, for an unknown cause. So the zero of these shifts is unsure by about that much, and those from the blank were mostly more negative than the measured ones. This layer's mean shift is negative from the blank and positive from the stack with no layer, so the calculation doesn't show which way it moves a threshold.", "threshold_shift_of_all_cells_V": {"mean": -0.075, "standard_error": 0.071, "cells": 124, "mean_from_the_stack_with_no_layer": 0.193}, "r2SCAN": {"vacuum_step_hafnia_less_silica_eV": -1.34, "slab_gap_eV": 4.122, "highest_filled_state_shares": {"O": 0.95, "Si": 0.0, "Hf": 0.05, "Ta": 0.0, "Sc": 0.0}, "lowest_empty_state_shares": {"O": 0.33, "Si": 0.01, "Hf": 0.06, "Ta": 0.55, "Sc": 0.05}, "threshold_shift_V": -0.278, "largest_force_left_eV_per_angstrom": 0.111, "dopants": {"Sc": {"effective_coordination_number": 4.95, "oxygen_bond_angstrom": 2.072, "share_of_its_oxygens_on_Si": 0.09, "share_of_its_oxygens_on_Hf": 0.64}, "Ta": {"effective_coordination_number": 4.81, "oxygen_bond_angstrom": 1.921, "share_of_its_oxygens_on_Si": 0.36, "share_of_its_oxygens_on_Hf": 0.44}}, "Si_O_Si_bridges": 43, "oxygens_on_one_Si": 10, "O_O_bonds": 0}, "structure_from_the_learned_potentials": {"cell_angstrom": [10.5, 10.5, 29.0], "elements": "O O O O Si O Si O O O O O Si O O Si Si Si O Si Si O O O Si O Si O O Si O O O Si O O O O O Si Si O O Si O O O O O Si Si O O O O O O Si Si O Si O O O Si Si O O Si O O Si O O Hf Hf O O O O O O O O O Hf Hf O Hf O Hf Hf Hf Hf O O Hf O Hf O O O O O O O O Hf Hf O Hf Hf Hf O O O Hf O O O O O O Hf O Hf O O O O O O Hf Hf O O O Hf O O O O Hf Hf O Ta O O Ta O O O Ta O O Ta O O Ta O Ta O O Sc O O Sc O O O", "tags": "10110000110111101011100100001110110111110001000101110100000011100101001011211212112221121211122221221211121222221122222121121111121221211112221211111111111111111111111111", "positions_angstrom": [[6.235, 7.211, 11.621], [8.443, 6.073, 7.626], [6.537, 4.583, 12.006], [5.331, 9.821, 11.718], [9.724, 2.888, 8.108], [2.887, 0.908, 7.812], [4.263, 3.494, 6.78], [10.034, 6.24, 5.616], [0.556, 9.221, 10.062], [3.07, 3.95, 12.584], [4.219, 4.968, 6.113], [10.18, 6.373, 10.052], [3.48, 1.822, 9.082], [4.045, 7.915, 10.431], [3.722, 1.242, 16.06], [7.697, 0.242, 5.637], [1.997, 3.082, 11.644], [8.454, 5.959, 5.993], [6.88, 1.431, 10.878], [6.386, 5.759, 10.881], [0.938, 5.722, 10.884], [3.634, 6.554, 7.975], [2.22, 6.694, 5.81], [9.2, 0.267, 11.215], [1.938, 1.7, 6.726], [7.77, 4.581, 5.403], [6.352, 8.117, 5.897], [4.83, 7.526, 5.753], [7.73, 5.575, 9.99], [5.853, 0.247, 10.496], [8.675, 2.904, 11.828], [3.028, 2.708, 6.024], [8.901, 8.757, 8.733], [9.073, 5.647, 9.077], [8.655, 2.882, 6.92], [9.094, 2.009, 9.333], [1.366, 2.108, 12.731], [2.337, 6.019, 10.14], [2.59, 2.249, 10.376], [8.489, 1.655, 10.798], [7.491, 9.409, 8.28], [9.236, 10.458, 5.194], [0.541, 7.594, 7.711], [10.285, 9.572, 11.504], [6.641, 9.567, 5.165], [3.904, 3.24, 8.372], [10.012, 4.357, 8.742], [6.667, 9.719, 9.586], [6.643, 8.289, 7.48], [3.766, 6.526, 9.601], [7.832, 3.958, 12.746], [0.74, 10.192, 12.65], [7.672, 0.173, 7.271], [0.744, 8.124, 14.599], [0.144, 10.117, 7.478], [0.609, 8.67, 5.31], [5.844, 3.1, 6.609], [0.024, 8.908, 8.559], [0.727, 7.261, 6.111], [7.322, 1.73, 5.085], [4.178, 7.579, 14.775], [0.894, 4.108, 11.059], [5.031, 5.556, 9.997], [1.306, 0.767, 5.554], [0.179, 10.134, 5.848], [4.952, 8.234, 11.767], [0.671, 2.4, 7.526], [0.889, 6.29, 12.41], [3.73, 6.478, 6.377], [7.495, 7.1, 5.351], [4.668, 0.925, 9.666], [7.357, 3.101, 5.992], [2.162, 3.436, 15.535], [9.545, 9.47, 16.392], [7.492, 7.107, 23.487], [1.335, 3.646, 19.759], [2.902, 3.734, 18.114], [8.64, 1.858, 23.915], [2.571, 5.326, 20.114], [8.966, 3.609, 22.102], [7.259, 1.527, 19.009], [7.461, 9.161, 19.774], [3.39, 5.354, 23.912], [0.992, 3.605, 21.909], [0.953, 8.857, 23.867], [1.008, 0.062, 19.742], [9.133, 2.304, 18.546], [8.642, 8.856, 23.915], [2.15, 2.01, 17.171], [6.241, 3.61, 21.902], [3.562, 8.729, 18.52], [6.478, 3.414, 16.157], [1.076, 7.055, 19.723], [7.493, 3.608, 23.488], [3.396, 8.861, 23.911], [6.2, 8.859, 23.856], [4.832, 8.86, 22.382], [2.663, 6.954, 18.184], [10.084, 8.858, 22.393], [3.395, 1.858, 23.911], [4.942, 8.802, 20.207], [3.712, 3.608, 22.094], [10.146, 2.814, 14.503], [5.225, 7.112, 18.19], [2.277, 8.843, 20.027], [3.716, 7.108, 22.102], [9.845, 0.261, 18.573], [4.832, 1.86, 22.381], [7.495, 0.106, 23.488], [0.951, 1.859, 23.87], [10.083, 1.859, 22.394], [2.245, 3.606, 23.492], [6.073, 0.154, 19.773], [7.244, 8.964, 16.875], [8.965, 7.111, 22.096], [6.195, 5.358, 23.859], [2.245, 7.108, 23.492], [6.242, 7.106, 21.9], [0.994, 7.11, 21.908], [7.601, 5.189, 16.029], [3.715, 0.11, 22.095], [0.239, 7.831, 17.963], [8.219, 3.831, 19.456], [2.25, 0.107, 23.493], [10.209, 8.727, 20.246], [6.465, 7.324, 19.808], [10.351, 2.023, 20.306], [2.181, 1.664, 19.294], [5.086, 1.881, 20.302], [0.948, 5.362, 23.86], [8.544, 2.996, 16.678], [8.638, 5.36, 23.911], [4.829, 5.357, 22.384], [3.91, 5.366, 18.639], [6.199, 1.86, 23.855], [3.134, 6.265, 14.84], [5.364, 5.353, 20.186], [6.369, 3.444, 19.747], [6.214, 9.928, 14.668], [8.968, 0.108, 22.102], [0.994, 0.107, 21.912], [6.243, 0.107, 21.902], [9.004, 8.832, 18.355], [10.079, 5.361, 22.387], [4.869, 3.91, 15.01], [3.219, 4.409, 14.438], [2.101, 10.097, 17.824], [8.387, 7.765, 14.503], [9.168, 4.255, 15.194], [7.938, 6.972, 18.543], [9.629, 8.262, 12.202], [5.631, 4.07, 17.914], [8.049, 9.467, 15.117], [6.351, 1.43, 16.362], [0.448, 3.053, 17.928], [0.298, 1.08, 13.954], [1.125, 0.673, 15.57], [4.2, 8.001, 13.189], [5.118, 0.058, 16.144], [8.866, 5.119, 13.305], [10.14, 7.036, 13.662], [10.337, 5.696, 15.228], [9.028, 0.302, 14.16], [0.986, 9.071, 16.366], [3.771, 8.817, 15.833], [7.478, 3.32, 14.212], [6.832, 6.909, 16.703], [5.57, 6.994, 15.262], [4.994, 10.192, 18.052], [0.05, 5.327, 20.143]]}, "structure_after_r2SCAN": {"cell_angstrom": [10.5, 10.5, 29.0], "elements": "O O O O Si O Si O O O O O Si O O Si Si Si O Si Si O O O Si O Si O O Si O O O Si O O O O O Si Si O O Si O O O O O Si Si O O O O O O Si Si O Si O O O Si Si O O Si O O Si O O Hf Hf O O O O O O O O O Hf Hf O Hf O Hf Hf Hf Hf O O Hf O Hf O O O O O O O O Hf Hf O Hf Hf Hf O O O Hf O O O O O O Hf O Hf O O O O O O Hf Hf O O O Hf O O O O Hf Hf O Ta O O Ta O O O Ta O O Ta O O Ta O Ta O O Sc O O Sc O O O", "tags": "10110000110111101011100100001110110111110001000101110100000011100101001011211212112221121211122221221211121222221122222121121111121221211112221211111111111111111111111111", "positions_angstrom": [[6.226, 7.297, 11.549], [8.443, 6.073, 7.626], [6.587, 4.671, 11.983], [5.228, 9.867, 11.638], [9.724, 2.888, 8.108], [2.887, 0.908, 7.812], [4.263, 3.494, 6.78], [10.034, 6.24, 5.616], [0.604, 9.209, 10.03], [3.274, 4.038, 12.364], [4.219, 4.968, 6.113], [10.231, 6.351, 10.038], [3.522, 1.81, 9.042], [3.984, 7.902, 10.382], [4.094, 1.157, 15.759], [7.697, 0.242, 5.637], [2.162, 3.099, 11.573], [8.454, 5.959, 5.993], [6.945, 1.399, 10.924], [6.409, 5.832, 10.853], [0.993, 5.656, 10.825], [3.634, 6.554, 7.975], [2.22, 6.694, 5.81], [9.321, 0.333, 11.217], [1.938, 1.7, 6.726], [7.77, 4.581, 5.403], [6.352, 8.117, 5.897], [4.83, 7.526, 5.753], [7.763, 5.658, 9.987], [5.882, 0.274, 10.478], [8.737, 3.034, 11.579], [3.028, 2.708, 6.024], [8.903, 8.757, 8.742], [9.095, 5.665, 9.069], [8.655, 2.882, 6.92], [9.097, 1.931, 9.253], [1.789, 2.049, 12.705], [2.379, 5.88, 10.056], [2.609, 2.219, 10.297], [8.538, 1.661, 10.745], [7.491, 9.409, 8.28], [9.236, 10.458, 5.194], [0.541, 7.594, 7.711], [10.372, 9.601, 11.462], [6.641, 9.567, 5.165], [3.904, 3.24, 8.372], [10.012, 4.357, 8.742], [6.694, 9.719, 9.6], [6.643, 8.289, 7.48], [3.778, 6.496, 9.578], [7.955, 4.044, 12.577], [0.94, 10.191, 12.51], [7.672, 0.173, 7.271], [0.914, 8.139, 14.437], [0.144, 10.117, 7.478], [0.609, 8.67, 5.31], [5.844, 3.1, 6.609], [0.024, 8.908, 8.559], [0.727, 7.261, 6.111], [7.322, 1.73, 5.085], [4.33, 7.486, 14.628], [0.938, 4.053, 11.104], [5.074, 5.576, 9.963], [1.306, 0.767, 5.554], [0.179, 10.134, 5.848], [4.908, 8.273, 11.684], [0.671, 2.4, 7.526], [1.037, 6.333, 12.299], [3.73, 6.478, 6.377], [7.495, 7.1, 5.351], [4.777, 0.99, 9.579], [7.357, 3.101, 5.992], [2.399, 3.335, 15.27], [9.641, 9.359, 16.218], [7.93, 7.026, 23.142], [1.738, 3.578, 19.419], [3.262, 3.672, 17.784], [9.078, 1.777, 23.569], [2.995, 5.243, 19.81], [9.404, 3.528, 21.756], [7.667, 1.426, 18.687], [7.833, 9.08, 19.486], [3.828, 5.273, 23.567], [1.43, 3.524, 21.564], [1.391, 8.776, 23.522], [1.453, 0.008, 19.419], [9.531, 2.213, 18.234], [9.079, 8.775, 23.57], [2.541, 1.896, 16.886], [6.678, 3.529, 21.557], [3.953, 8.65, 18.117], [6.727, 3.31, 15.869], [1.532, 6.964, 19.388], [7.93, 3.527, 23.143], [3.834, 8.78, 23.566], [6.637, 8.778, 23.511], [5.27, 8.779, 22.036], [3.045, 6.848, 17.877], [10.521, 8.777, 22.047], [3.833, 1.777, 23.565], [5.338, 8.693, 19.842], [4.149, 3.527, 21.748], [10.349, 2.845, 14.103], [5.591, 7.022, 17.812], [2.687, 8.771, 19.661], [4.154, 7.027, 21.756], [10.294, 0.177, 18.256], [5.269, 1.779, 22.036], [7.933, 0.025, 23.143], [1.389, 1.778, 23.524], [10.521, 1.778, 22.048], [2.683, 3.525, 23.146], [6.434, 0.078, 19.421], [7.172, 9.091, 16.428], [9.402, 7.03, 21.751], [6.633, 5.278, 23.514], [2.683, 7.027, 23.147], [6.68, 7.025, 21.555], [1.432, 7.03, 21.562], [7.812, 5.096, 15.779], [4.153, 0.029, 21.749], [0.638, 7.782, 17.665], [8.62, 3.75, 19.125], [2.688, 0.026, 23.148], [10.624, 8.649, 19.933], [6.813, 7.236, 19.431], [10.755, 1.95, 19.972], [2.609, 1.614, 19.014], [5.49, 1.798, 19.972], [1.385, 5.281, 23.515], [8.877, 2.942, 16.396], [9.075, 5.279, 23.566], [5.267, 5.276, 22.038], [4.296, 5.272, 18.312], [6.637, 1.78, 23.51], [3.287, 6.195, 14.757], [5.79, 5.287, 19.841], [6.779, 3.35, 19.425], [6.452, 9.921, 14.195], [9.406, 0.027, 21.757], [1.432, 0.026, 21.567], [6.681, 0.026, 21.557], [9.415, 8.749, 18.203], [10.517, 5.28, 22.042], [5.107, 3.872, 14.802], [3.45, 4.372, 14.245], [2.449, 10.076, 17.518], [8.517, 7.649, 14.453], [9.404, 4.207, 14.97], [8.268, 7.001, 18.087], [9.676, 8.332, 12.191], [5.951, 3.924, 17.64], [8.241, 9.457, 14.825], [6.765, 1.321, 16.016], [0.829, 2.954, 17.614], [0.554, 1.091, 13.795], [1.333, 0.682, 15.429], [4.16, 8.014, 13.095], [5.519, -0.041, 15.809], [9.013, 5.185, 13.112], [10.292, 7.018, 13.558], [10.549, 5.673, 15.048], [9.278, 0.335, 14.022], [1.165, 9.119, 16.164], [4.073, 8.706, 15.738], [7.703, 3.275, 13.984], [7.148, 6.914, 16.243], [5.765, 6.874, 14.901], [5.276, 10.223, 17.771], [0.46, 5.262, 19.795]]}, "run_times": ["melt and quench of 2 cells with the learned potential PET-MAD, 64 runs (170 atoms): 2,195 to 5,505 s each on 4 vCPUs (AMD EPYC, Intel Xeon).", "r²SCAN relaxation, 126 runs (170 atoms): 146 to 971 s each on 16 vCPUs (AMD EPYC, Intel Xeon).", "HSE06 single point, 4 runs (170 atoms): 446 to 531 s each on 16 vCPUs (AMD EPYC)."]}